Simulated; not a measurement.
{"formula": "CrPd14Au", "space_group": "P4/mmm", "property": "relaxed structure and formation energy", "method": {"name": "r²SCAN", "program": "dft", "known_error": "On magnetic metals in our tests, it missed measured formation enthalpies by 0.08 eV per atom and volumes by 2% on average. Its competing phases and elements may have used any of our builds. Put on one zero, their energies agreed within 0.13 meV per atom in nine of ten, but about one magnetic run in fifty ended in another state."}, "notes": ["A learned potential took the relaxation's first steps, and DFT finished it. No distortion of lower symmetry was looked for, except any that an order of spins or orbitals brings, so the crystal may be unstable against one.", "The values with spin–orbit coupling rest on a further run, with no atom moved and the spins started along c. All the others leave it out.", "The hull is built from a list of measured and predicted phases of these elements, in the same method. Most of those were relaxed by a learned potential and then loosely by DFT, which in a few left the potential's cell as it was.", "In our tests the cohesive energies of 22 transition metals missed by 0.4 eV per atom on average, and a compound carries its elements' errors in proportion.", "The states at the Fermi level are averaged over about 0.1 eV.", "A label such as Pd1 counts that element's sites, in the structure's order.", "The formation energy is relative to antiferromagnetic bcc Cr, fcc Pd (ferromagnetic in r²SCAN, unlike the real metal; the moments lower that metal by about 10 meV per Pd atom) and fcc Au.", "Our list of phases has no other structure of this formula, so none was compared.", "r²SCAN puts the magnetic metals Cr, Fe and Co too low in energy beside many of their compounds, so one that has been made can seem unstable, most of all where that element is among its competing phases. In our tests, the formation energies of CoSb, Co₂P, Zr₂Co, HfCo₂, FeGe, FeSi and Cr₃Si lay about 0.1 to 0.2 eV per atom above measured ones, but those of Pt's alloys with Cr or Fe (CrPt₃, FePt, FePt₃ and Fe₃Pt) lay about as far below.", "r²SCAN can give a metal moments that are too large, or that the real one lacks, and can choose the wrong order."], "structure": {"cell": {"a": 5.557, "c": 7.796}, "sites": [["Cr", "1a", 0, 0, 0], ["Pd", "1b", 0, 0, 0.5], ["Pd", "1d", 0.5, 0.5, 0.5], ["Pd", "2e", 0, 0.5, 0.5], ["Pd", "2f", 0, 0.5, 0], ["Pd", "8r", 0.2468, 0.2468, 0.2493], ["Au", "1c", 0.5, 0.5, 0]], "relaxed_in": "r²SCAN", "before_relaxation": {"source": "a calculated one from the Alexandria database", "space_group": "P4/mmm", "cell": {"a": 5.613, "c": 7.842}, "sites": [["Cr", "1a", 0, 0, 0], ["Pd", "1b", 0, 0, 0.5], ["Pd", "1d", 0.5, 0.5, 0.5], ["Pd", "2e", 0, 0.5, 0.5], ["Pd", "2f", 0, 0.5, 0], ["Pd", "8r", 0.2461, 0.2461, 0.2483], ["Au", "1c", 0.5, 0.5, 0]]}}, "values": {"formation_energy_eV_per_atom": -0.051, "energy_above_hull_meV_per_atom": 7, "cohesive_energy_eV_per_atom": 4.07, "band_gap_eV": 0.0, "states_at_fermi_level_per_eV_per_atom": 1.39, "unenhanced_sommerfeld_coefficient_mJ_per_K2_per_mol_of_atoms": 3.27, "density_g_per_cm3": 11.99, "volume_Å3_per_atom": 15.05, "magnetic_order": "ferrimagnetic", "kind_of_order_is_decided_in_this_method": true, "net_moment_μB_per_formula_unit": 0.2, "formation_energy_with_spin_orbit_eV_per_atom": -0.053, "band_gap_with_spin_orbit_eV": 0.0, "states_at_fermi_level_with_spin_orbit_per_eV_per_atom": 1.45, "dimensions_of_bonding": 3, "is_polar": false, "nearest_neighbours_Å": {"Pd–Pd": 2.74, "Cr–Pd": 2.75, "Pd–Au": 2.78}, "neighbours": {"Cr": "12 Pd (8 at 2.75 and 4 at 2.78 Å) [cuboctahedron]", "Pd1, Pd2 and Pd3": "12 Pd at 2.75 to 2.79 Å [cuboctahedron]", "Pd4": "8 Pd at 2.76 Å, 2 Cr at 2.78 Å and 2 Au at 2.78 Å [cuboctahedron]", "Pd5": "10 Pd at 2.74 to 2.81 Å, 1 Cr at 2.75 Å and 1 Au at 2.78 Å [cuboctahedron]", "Au": "12 Pd at 2.78 Å [cuboctahedron]"}, "shortest_distances_of_other_pairs_Å": {"Cr–Au": 3.93}, "lowest_mixture_of_other_formulas": [{"formula": "CrPd6Au", "space_group": "P4/mmm", "share_of_atoms": 0.5, "formation_energy_eV_per_atom": -0.115, "structure_is_from": "Alexandria"}, {"formula": "Pd", "share_of_atoms": 0.5}], "energy_above_that_mixture_meV_per_atom": 7}, "run_times": {"relaxation_and_ground_state": ["The learned potential PET-OMat, first guess at the structure, which DFT may not use (16 atoms): 7 s on 4 vCPUs (Intel Xeon).", "r²SCAN single point, 4 runs (16 atoms, spin-polarised): from 38 s (150 k-points, light settings) to 50 s (200 k-points, light settings) on 4 vCPUs (Intel Xeon), summing to 2.9 min.", "r²SCAN single point, 11 runs (spin-polarised): from 24 s (32 atoms, 75 k-points, light settings) to 7.2 min (64 atoms, 288 k-points) on 16 vCPUs, summing to 16 min.", "r²SCAN relaxation, 3 runs (spin-polarised): from 14 s (16 atoms, 150 k-points, 5 steps) to 5.4 min (64 atoms, 288 k-points, 5 steps) on 16 vCPUs, summing to 7.0 min.", "r²SCAN single point (16 atoms, 150 k-points, spin-polarised, light settings): 1.9 min on 4 vCPUs (Intel Xeon).", "r²SCAN single point, 3 runs (spin-polarised): from 9.4 min (32 atoms, 324 k-points) to 61 min (64 atoms, 98 k-points) on 32 vCPUs (Intel Xeon), summing to 81 min.", "r²SCAN relaxation (32 atoms, 100 k-points, spin-polarised, 5 steps): 14 min on 16 vCPUs (AMD EPYC).", "r²SCAN single point with band energies (16 atoms, 1,152 k-points, bands at 100 k-points, spin-polarised): 1.8 min on 16 vCPUs (Intel Xeon).", "r²SCAN single point with density of states (16 atoms, 72 k-points, 576-point k-mesh for the density of states, spin-polarised): 20 s on 16 vCPUs (Intel Xeon).", "r²SCAN+SOC single point with density of states (16 atoms, 72 k-points, 576-point k-mesh for the density of states): 89 s on 16 vCPUs (Intel Xeon).", "Together these used 55 vCPU-hours."]}}